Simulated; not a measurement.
{"series": "Responses to fields and strains: Al0.75Sc0.25N with n Mg on cation sites and n Zr on cation sites, in a cell of 48 formula units, stress-free", "what_changes": "the number n", "about": "These values are gathered from the members' own records, and the series may have further members that aren't given here. A pair of members is compared in the methods that have both. The methods disagree on it if two put it in opposite orders, each by more than any stated margin, and it's otherwise too close to tell if one is within that margin. Signs are counted likewise. A percentage is null where the mean size is within the margin. Agreement between methods doesn't show that they're right.", "quantities": [{"quantity": "the wurtzite phase's static permittivity along c", "methods_and_checks": ["DFT, for one domain at 0 K, from structures that the learned potential PET-MAD proposed. Each functional has its own relaxations. Against measurements, the static permittivity of stress-free cells in r²SCAN+rVV10 had errors of −35 to +15% (9 values) in AlN and its alloys."], "members": [{"member": "n = 0 (Al36Sc12N48)", "r²SCAN+rVV10": 11.97, "r²SCAN": 11.98, "PBEsol": 12.8, "LDA": 12.58, "HSE06": 11.86}, {"member": "n = 1 (Al34Sc12ZrMgN48)", "r²SCAN+rVV10": 12.32, "r²SCAN": 12.34, "PBEsol": 13.2, "LDA": 12.98, "HSE06": 12.21}, {"member": "n = 2 (Al32Sc12Zr2Mg2N48)", "r²SCAN+rVV10": 12.85, "r²SCAN": 12.85, "PBEsol": 13.83, "LDA": 13.63, "HSE06": 12.74}, {"member": "n = 4 (Al28Sc12Zr4Mg4N48)", "r²SCAN+rVV10": 14.07, "r²SCAN": 14.01, "PBEsol": 15.39, "LDA": 15.29, "HSE06": 13.98}], "agreement": {"margin": 0.05, "all methods": {"on_each_member's_sign": {"agree": 4, "disagree": 0}, "on_each_pair's_order": {"agree": 6, "disagree": 0}}, "r²SCAN against r²SCAN+rVV10": {"on_each_member's_sign": {"agree": 4, "disagree": 0}, "on_each_pair's_order": {"agree": 6, "disagree": 0}, "mean_difference": -0.0075, "mean_absolute_difference_as_percent_of_the_mean_size": 0.2, "mean_absolute_difference_in_changes_between_members_as_percent_of_their_mean_size": 3.7}, "PBEsol against r²SCAN+rVV10": {"on_each_member's_sign": {"agree": 4, "disagree": 0}, "on_each_pair's_order": {"agree": 6, "disagree": 0}, "mean_difference": 1.0, "mean_absolute_difference_as_percent_of_the_mean_size": 7.8, "mean_absolute_difference_in_changes_between_members_as_percent_of_their_mean_size": 23.0}, "LDA against r²SCAN+rVV10": {"on_each_member's_sign": {"agree": 4, "disagree": 0}, "on_each_pair's_order": {"agree": 6, "disagree": 0}, "mean_difference": 0.817, "mean_absolute_difference_as_percent_of_the_mean_size": 6.4, "mean_absolute_difference_in_changes_between_members_as_percent_of_their_mean_size": 28.6}, "HSE06 against r²SCAN+rVV10": {"on_each_member's_sign": {"agree": 4, "disagree": 0}, "on_each_pair's_order": {"agree": 6, "disagree": 0}, "mean_difference": -0.105, "mean_absolute_difference_as_percent_of_the_mean_size": 0.8, "mean_absolute_difference_in_changes_between_members_as_percent_of_their_mean_size": 0.9}}}, {"quantity": "the wurtzite phase's e33, in C/m²", "methods_and_checks": ["DFT, for one domain at 0 K, from structures that the learned potential PET-MAD proposed. Each functional has its own relaxations. Against measurements, the constants e of stress-free cells in r²SCAN+rVV10 had errors of −13 to +24% (14 values) in AlN and its alloys."], "members": [{"member": "n = 0 (Al36Sc12N48)", "r²SCAN+rVV10": 2.25, "r²SCAN": 2.17, "PBEsol": 2.36, "LDA": 2.49, "HSE06": 2.27}, {"member": "n = 1 (Al34Sc12ZrMgN48)", "r²SCAN+rVV10": 2.26, "r²SCAN": 2.19, "PBEsol": 2.39, "LDA": 2.52, "HSE06": 2.28}, {"member": "n = 2 (Al32Sc12Zr2Mg2N48)", "r²SCAN+rVV10": 2.41, "r²SCAN": 2.32, "PBEsol": 2.57, "LDA": 2.72, "HSE06": 2.43}, {"member": "n = 4 (Al28Sc12Zr4Mg4N48)", "r²SCAN+rVV10": 2.75, "r²SCAN": 2.63, "PBEsol": 3.02, "LDA": 3.22, "HSE06": 2.78}], "agreement": {"margin": 0.015, "all methods": {"on_each_member's_sign": {"agree": 4, "disagree": 0}, "on_each_pair's_order": {"agree": 5, "disagree": 0, "too_close_to_tell": 1}}, "r²SCAN against r²SCAN+rVV10": {"on_each_member's_sign": {"agree": 4, "disagree": 0}, "on_each_pair's_order": {"agree": 5, "disagree": 0, "too_close_to_tell": 1}, "mean_difference": -0.09, "mean_absolute_difference_as_percent_of_the_mean_size": 3.7, "mean_absolute_difference_in_changes_between_members_as_percent_of_their_mean_size": 9.7}, "PBEsol against r²SCAN+rVV10": {"on_each_member's_sign": {"agree": 4, "disagree": 0}, "on_each_pair's_order": {"agree": 5, "disagree": 0, "too_close_to_tell": 1}, "mean_difference": 0.167, "mean_absolute_difference_as_percent_of_the_mean_size": 6.9, "mean_absolute_difference_in_changes_between_members_as_percent_of_their_mean_size": 30.9}, "LDA against r²SCAN+rVV10": {"on_each_member's_sign": {"agree": 4, "disagree": 0}, "on_each_pair's_order": {"agree": 5, "disagree": 0, "too_close_to_tell": 1}, "mean_difference": 0.32, "mean_absolute_difference_as_percent_of_the_mean_size": 13.2, "mean_absolute_difference_in_changes_between_members_as_percent_of_their_mean_size": 44.8}, "HSE06 against r²SCAN+rVV10": {"on_each_member's_sign": {"agree": 4, "disagree": 0}, "on_each_pair's_order": {"agree": 5, "disagree": 0, "too_close_to_tell": 1}, "mean_difference": 0.0225, "mean_absolute_difference_as_percent_of_the_mean_size": 0.9, "mean_absolute_difference_in_changes_between_members_as_percent_of_their_mean_size": 1.8}}}, {"quantity": "the wurtzite phase's d33 with its plane clamped, in pm/V", "methods_and_checks": ["DFT, for one domain at 0 K, from structures that the learned potential PET-MAD proposed. Each functional has its own relaxations. Against measurements, the constants d of stress-free cells in r²SCAN+rVV10 had errors of −22 to +28% (9 values) in AlN and its alloys."], "members": [{"member": "n = 0 (Al36Sc12N48)", "r²SCAN+rVV10": 9.06, "r²SCAN": 8.66, "PBEsol": 10.55, "LDA": 10.84, "HSE06": 9.2}, {"member": "n = 1 (Al34Sc12ZrMgN48)", "r²SCAN+rVV10": 9.37, "r²SCAN": 8.97, "PBEsol": 11.06, "LDA": 11.37, "HSE06": 9.54}, {"member": "n = 2 (Al32Sc12Zr2Mg2N48)", "r²SCAN+rVV10": 10.76, "r²SCAN": 10.22, "PBEsol": 12.96, "LDA": 13.45, "HSE06": 10.95}, {"member": "n = 4 (Al28Sc12Zr4Mg4N48)", "r²SCAN+rVV10": 14.59, "r²SCAN": 13.63, "PBEsol": 18.74, "LDA": 19.97, "HSE06": 14.88}], "agreement": {"margin": 0.05, "all methods": {"on_each_member's_sign": {"agree": 4, "disagree": 0}, "on_each_pair's_order": {"agree": 6, "disagree": 0}}, "r²SCAN against r²SCAN+rVV10": {"on_each_member's_sign": {"agree": 4, "disagree": 0}, "on_each_pair's_order": {"agree": 6, "disagree": 0}, "mean_difference": -0.575, "mean_absolute_difference_as_percent_of_the_mean_size": 5.3, "mean_absolute_difference_in_changes_between_members_as_percent_of_their_mean_size": 10.1}, "PBEsol against r²SCAN+rVV10": {"on_each_member's_sign": {"agree": 4, "disagree": 0}, "on_each_pair's_order": {"agree": 6, "disagree": 0}, "mean_difference": 2.38, "mean_absolute_difference_as_percent_of_the_mean_size": 21.8, "mean_absolute_difference_in_changes_between_members_as_percent_of_their_mean_size": 47.2}, "LDA against r²SCAN+rVV10": {"on_each_member's_sign": {"agree": 4, "disagree": 0}, "on_each_pair's_order": {"agree": 6, "disagree": 0}, "mean_difference": 2.96, "mean_absolute_difference_as_percent_of_the_mean_size": 27.1, "mean_absolute_difference_in_changes_between_members_as_percent_of_their_mean_size": 63.9}, "HSE06 against r²SCAN+rVV10": {"on_each_member's_sign": {"agree": 4, "disagree": 0}, "on_each_pair's_order": {"agree": 6, "disagree": 0}, "mean_difference": 0.197, "mean_absolute_difference_as_percent_of_the_mean_size": 1.8, "mean_absolute_difference_in_changes_between_members_as_percent_of_their_mean_size": 2.6}}}, {"quantity": "the wurtzite phase's thickness coupling kt², in %", "methods_and_checks": ["DFT, for one domain at 0 K, from structures that the learned potential PET-MAD proposed. Each functional has its own relaxations. Against measurements, the coupling of stress-free cells in r²SCAN+rVV10 had errors of −4 to +94% (7 values) in AlN and its alloys."], "members": [{"member": "n = 0 (Al36Sc12N48)", "r²SCAN+rVV10": 16.1, "r²SCAN": 15.0, "PBEsol": 18.0, "LDA": 19.5, "HSE06": 16.6}, {"member": "n = 1 (Al34Sc12ZrMgN48)", "r²SCAN+rVV10": 16.3, "r²SCAN": 15.2, "PBEsol": 18.5, "LDA": 20.0, "HSE06": 16.8}, {"member": "n = 2 (Al32Sc12Zr2Mg2N48)", "r²SCAN+rVV10": 18.6, "r²SCAN": 17.2, "PBEsol": 21.4, "LDA": 23.3, "HSE06": 19.1}, {"member": "n = 4 (Al28Sc12Zr4Mg4N48)", "r²SCAN+rVV10": 24.4, "r²SCAN": 22.4, "PBEsol": 29.3, "LDA": 32.2, "HSE06": 25.0}], "agreement": {"margin": 0.15, "all methods": {"on_each_member's_sign": {"agree": 4, "disagree": 0}, "on_each_pair's_order": {"agree": 6, "disagree": 0}}, "r²SCAN against r²SCAN+rVV10": {"on_each_member's_sign": {"agree": 4, "disagree": 0}, "on_each_pair's_order": {"agree": 6, "disagree": 0}, "mean_difference": -1.4, "mean_absolute_difference_as_percent_of_the_mean_size": 7.4, "mean_absolute_difference_in_changes_between_members_as_percent_of_their_mean_size": 11.0}, "PBEsol against r²SCAN+rVV10": {"on_each_member's_sign": {"agree": 4, "disagree": 0}, "on_each_pair's_order": {"agree": 6, "disagree": 0}, "mean_difference": 2.95, "mean_absolute_difference_as_percent_of_the_mean_size": 15.6, "mean_absolute_difference_in_changes_between_members_as_percent_of_their_mean_size": 35.3}, "LDA against r²SCAN+rVV10": {"on_each_member's_sign": {"agree": 4, "disagree": 0}, "on_each_pair's_order": {"agree": 6, "disagree": 0}, "mean_difference": 4.9, "mean_absolute_difference_as_percent_of_the_mean_size": 26.0, "mean_absolute_difference_in_changes_between_members_as_percent_of_their_mean_size": 52.2}, "HSE06 against r²SCAN+rVV10": {"on_each_member's_sign": {"agree": 4, "disagree": 0}, "on_each_pair's_order": {"agree": 6, "disagree": 0}, "mean_difference": 0.525, "mean_absolute_difference_as_percent_of_the_mean_size": 2.8, "mean_absolute_difference_in_changes_between_members_as_percent_of_their_mean_size": 1.1}}}, {"quantity": "the wurtzite phase's C33, in GPa", "methods_and_checks": ["DFT, for one domain at 0 K, from structures that the learned potential PET-MAD proposed. Each functional has its own relaxations. Against measurements, the stiffness of stress-free cells in r²SCAN+rVV10 had errors of −16 to +14% (19 values) in AlN and its alloys."], "members": [{"member": "n = 0 (Al36Sc12N48)", "r²SCAN+rVV10": 248.0, "r²SCAN": 251.0, "PBEsol": 224.0, "LDA": 230.0, "HSE06": 246.0}, {"member": "n = 1 (Al34Sc12ZrMgN48)", "r²SCAN+rVV10": 242.0, "r²SCAN": 244.0, "PBEsol": 217.0, "LDA": 222.0, "HSE06": 239.0}, {"member": "n = 2 (Al32Sc12Zr2Mg2N48)", "r²SCAN+rVV10": 224.0, "r²SCAN": 227.0, "PBEsol": 199.0, "LDA": 202.0, "HSE06": 222.0}, {"member": "n = 4 (Al28Sc12Zr4Mg4N48)", "r²SCAN+rVV10": 189.0, "r²SCAN": 193.0, "PBEsol": 161.0, "LDA": 161.0, "HSE06": 187.0}], "agreement": {"margin": 1.5, "all methods": {"on_each_member's_sign": {"agree": 4, "disagree": 0}, "on_each_pair's_order": {"agree": 6, "disagree": 0}}, "r²SCAN against r²SCAN+rVV10": {"on_each_member's_sign": {"agree": 4, "disagree": 0}, "on_each_pair's_order": {"agree": 6, "disagree": 0}, "mean_difference": 3.0, "mean_absolute_difference_as_percent_of_the_mean_size": 1.3, "mean_absolute_difference_in_changes_between_members_as_percent_of_their_mean_size": 3.1}, "PBEsol against r²SCAN+rVV10": {"on_each_member's_sign": {"agree": 4, "disagree": 0}, "on_each_pair's_order": {"agree": 6, "disagree": 0}, "mean_difference": -25.5, "mean_absolute_difference_as_percent_of_the_mean_size": 11.3, "mean_absolute_difference_in_changes_between_members_as_percent_of_their_mean_size": 6.2}, "LDA against r²SCAN+rVV10": {"on_each_member's_sign": {"agree": 4, "disagree": 0}, "on_each_pair's_order": {"agree": 6, "disagree": 0}, "mean_difference": -22.0, "mean_absolute_difference_as_percent_of_the_mean_size": 9.7, "mean_absolute_difference_in_changes_between_members_as_percent_of_their_mean_size": 16.4}, "HSE06 against r²SCAN+rVV10": {"on_each_member's_sign": {"agree": 4, "disagree": 0}, "on_each_pair's_order": {"agree": 6, "disagree": 0}, "mean_difference": -2.25, "mean_absolute_difference_as_percent_of_the_mean_size": 1.0, "mean_absolute_difference_in_changes_between_members_as_percent_of_their_mean_size": 1.5}}}]}